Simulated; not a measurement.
{"formula": "NaCoF3", "space_group": "Pnma", "property": "lattice thermal conductivity", "of": {"temperature_K": 600}, "method": {"name": "the phonons' Boltzmann equation with three-phonon, four-phonon and isotope scattering but none by spins, and wave-like tunnelling between branches, on forces from r²SCAN+U", "program": "The DFT code, phono3py 4.13 and FourPhonon 1.3, with our own scripts for the force constants", "known_error": "In our tests near 300 K, some in PBEsol, crystals that were too anharmonic for this method or had imaginary modes came out at 0.3 to 4 times the measured value."}, "notes": ["The forces are those of the antiferromagnetic state that was calculated, at 0 K. Heat that the spins carry is left out, and so is their scattering of phonons. That scattering would lower the lattice's part, above all where the spins are disordered. In our test at 300 K, MnF₂, MnO and MnTe, and NiO and Fe₂O₃ with a U, came out at 0.7 to 1.4 times their measured conductivities, but Cr₂O₃ at 3.4 times.", "An element's sites are numbered in the order in which the structure lists them.", "Wavevectors q are in the reciprocal axes of the conventional cell.", "The remaining notes are on the crystal's structure and ground state.", "In our tests on five chlorides and bromides, the gap in r²SCAN with a U was up to 1.5 eV too narrow. We have tested no fluoride, whose gap may be several eV too narrow.", "r²SCAN+U can choose the wrong magnetic order, or give one to a crystal that really has none."], "caution": "Some of these results are doubtful; see the notes after them.", "structure": {"cell": {"a": 5.612, "b": 7.722, "c": 5.406}, "sites": [["Na", "4c", 0.0615, 0.25, 0.4858], ["Co", "4a", 0, 0, 0], ["F", "4c", 0.4549, 0.25, 0.6135], ["F", "8d", 0.1971, 0.5568, 0.6931]], "relaxed_in": "r²SCAN+U (U = 2.3 eV on Co)", "starting_structure": "a measured one from the Crystallography Open Database"}, "values": {"conductivity_W_per_m_K": null}, "ground_state": {"method": "r²SCAN+U", "program": "dft", "energy_above_hull_meV_per_atom": 0, "magnetic_order": "antiferromagnetic"}, "notes_on_the_results": {"notes": ["Those differ slightly, which adds to the error of any difference between the runs, and can by itself fail a check.", "The conductivity isn't settled, since in displacements as large as thermal motion's at 600 K the cubic forces are 35.1% of the harmonic ones, and we trust force constants of the lattice at rest only up to 30%. The fitted force constants give no imaginary phonon.", "Its phonons' widths are on average 13.8% of their frequencies, where we trust this perturbation theory only up to 8%. Without four-phonon scattering, whose calculated rates are unsure once they are so high, the mean width would be 7.0%. The solution itself came to 1.61 W/(m K), as a mean over directions. That and the figures below may be far off, and count as no values. In our tests, crystals that were too anharmonic mostly came out at 0.4 to 0.9 times their measured conductivities, but CuI at 4 times. The force constants were fitted to the forces in 70 randomly displaced supercells, with Born charges found by perturbation theory with PBEsol+U, on the crystal as relaxed in that, with a U of 3.32 eV on Co.", "By direction, the solution came to 1.56 W/(m K) along a, 1.66 along b and 1.62 along c.", "The heat capacity is 3.42 MJ/(m³ K). In displacements as large as classical thermal motion's, the cubic forces are 35% of the harmonic ones. The strongest bonds set that figure, which says little of a loosely held atom. Over all the modes, most of which carry little heat, the phonons' widths are on average 13.8% of their frequencies, and would be 7.0% without four-phonon scattering. Four-phonon collisions make 32% of the scattering of those that carry the heat.", "Half of the heat is carried by phonons below 64 cm⁻¹, and nine tenths below 346, in a spectrum that reaches 516. Half is carried by free paths of over 2.8 nm, in modes that hold 1.1% of the heat capacity. Half is carried by phonons that are faster than 2.5 km/s, and half by those that live longer than 1.0 ps. These medians follow whichever modes still carry the heat, so more scattering can raise them.", "By frequency, in steps of 50 cm⁻¹ from zero, the shares of the heat are 34, 28, 7, 7, 6, 3, 5 and 7%, with 3% above 400. By branch, counted from the lowest at each wavevector, the first 6 carry 23, 21, 16, 1, 0 and 0%, and the other 54 together 38%.", "These are the 8 modes with the largest shares of the heat on this mesh of 315 wavevectors, each with its number of equivalent wavevectors, its frequency, speed and lifetime, and their joint share: branch 1 at q = (0, 1/5, 0), ×2, 25 cm⁻¹, 2.8 km/s, 15 ps, 3.5%; branch 1 at q = (0, 0, 1/9), ×2, 18 cm⁻¹, 2.5 km/s, 20 ps, 2.9%; branch 3 at q = (1/7, 0, 0), ×2, 50 cm⁻¹, 5.8 km/s, 2.7 ps, 2.7%; branch 2 at q = (0, 1/5, 1/9), ×4, 34 cm⁻¹, 2.9 km/s, 6.1 ps, 2.5%; branch 3 at q = (0, 1/5, 0), ×2, 49 cm⁻¹, 5.5 km/s, 2.7 ps, 2.5%; branch 3 at q = (0, 0, 1/9), ×2, 36 cm⁻¹, 5.1 km/s, 4.1 ps, 2.4%; branch 2 at q = (1/7, 1/5, 1/9), ×8, 44 cm⁻¹, 3.0 km/s, 2.6 ps, 2.0%; branch 2 at q = (1/7, 0, 1/9), ×4, 30 cm⁻¹, 2.7 km/s, 5.0 ps, 1.8%. The modes nearest Γ also stand for the longer waves that the mesh misses, so their shares, and those of the lowest frequencies, depend on the mesh. The four-phonon rates are sampled at random, so the lifetime and share of a mode that is scattered mostly that way can be far off.", "It would be 28% higher without four-phonon scattering, the same with one isotope of each element, and the same by relaxation times, which treat every collision as resisting the flow. Tunnelling between modes gives 54% of it, or 0.87 W/(m K), which is left out of the shares of the heat above. Our own correction for the longest sound waves, which phono3py's mesh samples poorly, gives 7% of the conductivity. In grains of 100 nm, whose walls scatter every phonon, it is 1.56 W/(m K), or 97% as much. That includes 0.87 W/(m K) of tunnelling, which was calculated again with the walls' scattering added to the modes' widths. Of the heat in those grains, tunnelling aside, half is carried below 71 cm⁻¹ and nine tenths below 353, and the lowest three branches carry 56%. With tunnelling, the conductivity within such a grain is 1.52 W/(m K) along a, 1.59 along b and 1.56 along c. Tunnelling isn't calculated again for the mean values without four-phonon scattering and with one isotope of each element, but is held at 0.87 W/(m K).", "By the fitted force constants, the lowest optical mode at Γ is 76 cm⁻¹, with 47% of its kinetic energy on F (45% on F2), 34% on Co and 18% on Na; and the lowest mode of the waves that double the cell, at q = (0, 1/2, 0), is 56 cm⁻¹, moving the atoms mostly along c, with 43% of its kinetic energy on F (33% on F2 and 10% on F1), 41% on Co and 16% on Na. A mode can be low because its atoms are heavy, so these shares needn't show which atom is held most loosely.", "At 600 K its phonons are strongly damped. Heat then also shifts their frequencies, which is left out, and can change the value by a third or more.", "A separate calculation of its harmonic spectrum, by frozen waves, found no imaginary mode at its own wavevectors."]}, "run_times": {"this_property": ["Drawing of randomly displaced supercells: 2 s on 4 vCPUs (AMD EPYC).", "r²SCAN+U single point, 54 runs (spin-polarised): from 22 s (60 atoms, 6 k-points) to 7.2 min (100 atoms, 2×2×2 k-mesh) on 16 vCPUs (AMD EPYC), summing to 2.0 h.", "r²SCAN+U single point, with its SCF unconverged, 16 runs (spin-polarised): from 8.2 min (100 atoms, 4 k-points) to 22 min (100 atoms, 6 k-points) on 16 vCPUs (AMD EPYC), summing to 3.6 h.", "r²SCAN+U single point, 16 runs (spin-polarised): from 20 min (80 atoms, 2×2×2 k-mesh) to 39 min (100 atoms, 4 k-points) on 32 vCPUs (AMD EPYC), summing to 7.1 h.", "r²SCAN+U single point, 4 runs (spin-polarised): from 8.9 min (100 atoms, 4 k-points) to 29 min (80 atoms, 4 k-points) on 16 vCPUs (AMD EPYC), summing to 68 min.", "PBEsol+U single point, 4 runs (20 atoms, spin-polarised): from 8 s (24 k-points, light settings) to 13 s (36 k-points) on 4 vCPUs (AMD EPYC), summing to 41 s.", "PBEsol+U single point (20 atoms, 180 k-points, spin-polarised): 21 s on 16 vCPUs (AMD EPYC).", "PBEsol+U search for the lowest filling of the orbitals, 2 runs (20 atoms, 18 k-points, spin-polarised, light settings): 10 s to 3.2 min each on 4 vCPUs (AMD EPYC).", "PBEsol+U relaxation (20 atoms, 36 k-points, spin-polarised, 6 steps): 12 s on 16 vCPUs (AMD EPYC).", "PBEsol+U single point with band energies, 2 runs (20 atoms, 180 k-points, spin-polarised): 14 s (bands at 10 k-points) and 23 s (bands at 101 k-points) on 16 vCPUs (AMD EPYC).", "PBEsol+U DFPT permittivity and Born charges with their ground state (20 atoms, 36 k-points, further k-points of its own for the field's response, spin-polarised): 99 s on 16 vCPUs (AMD EPYC).", "phono3py and FourPhonon, phonon Boltzmann transport with three-phonon scattering and randomly sampled four-phonon processes, after a fit of force constants to given forces (20 atoms, 315 three-phonon q-points): 6.5 min on 16 vCPUs (AMD EPYC).", "Together these used 338 vCPU-hours."]}}